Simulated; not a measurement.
{"step": "Cu(Me-amd)* → Cu* + Me-amd*", "abbreviations": {"Me-amd": "N,N'-dimethylacetamidinate, C4H9N2"}, "face": "θ-CuAl₂(001)", "about": "Part of a network of reactions for the thermal atomic layer deposition of CuAl2 on itself. The slab was cut from the crystal at rev-vdW-DF2's lattice (a = 6.044, c = 4.870 Å), and is 7.1 Å thick, with its lowest 55% of atoms held and Al outermost. In rev-vdW-DF2 it had the lowest surface energy of 29 endings of 9 low-index faces that aren't polar, each in its smallest cell, at chemical potentials midway between those of the film's equilibria with its two neighbouring solids. In rev-vdW-DF2's tests of this slab with Cl, CO and an adatom, a finer k-mesh than the energies' moved an energy of adsorption by up to 0.07 eV (5.8%), a wider cell (where the site was the same) by 0.02 eV (1.8%), and more held layers by 0.10 eV (8.0%), where the percentages are of those energies' mean size. The film is taken to be this form of the crystal, though it may grow in another, or be amorphous.", "method": "Plane-wave PAW DFT in our DFT code. rev-vdW-DF2 made the structures and vibrations, from starts that learned potentials proposed, and r²SCAN+rVV10, optB88-vdW and RPBE are single points on those structures. optB88-vdW is close kin to rev-vdW-DF2, so their agreement shows little, and RPBE has no dispersion, so it binds large fragments too weakly. A star marks what is adsorbed. Each fragment is alone in its cell on a clean face, where a film that grows is crowded and rough. Energies are electronic, with no zero-point energy unless they say so. The slab is Al64Cu24, with its lowest 48 atoms held, in a cell of 1.46 nm² by 25 Å, with a dipole correction. Its k-mesh is 3×3 for structures and 3×3 for energies, which are extrapolated from a Gaussian smearing of 0.2 eV. Each energy had a search for lower electronic states. rev-vdW-DF2's also tested for a magnet, and the other methods have spin only where it found one. Wavenumbers are with the slab held still, so by the reduced mass the stretch of a bond to one of its atoms is too low, by up to about half where that atom is much the lighter. Reactants and products are each at their lowest found, and apart, from runs that aren't among those timed here. For a metal complex that any cycle doses, a whole silane, H2, O2, O3 and N2O, that is only among the forms in which it lands from the gas. Free molecules and solids were relaxed in rev-vdW-DF2 too, in cells and meshes of their own, and each method has one cutoff for them and the slab. Atoms count as bonded within 1.22 times the sum of their covalent radii plus 0.1 Å, and hollows of different stacking aren't told apart.", "search": "The learned potential PET-MAD began 32 scans, and refined the lowest, which it also tried at 24 other places. Another learned potential climbed from 32 copies of the lowest tops. A second search began from a low pose of Cu(Me-amd)* that DFT had relaxed. DFT tried 5 of the lowest paths, and a lower one may exist. Moves between sites and conformers are taken to be faster than the step. One calculator jumped between all these structures, which is the likely cause of any warning on its trajectory's energy.", "known_errors": ["Against 15 barriers of small molecules on Ru, Rh, Ir and NiAl, derived from measurements (three are those of functionals that match molecular beams, one of them RPBE), the mean absolute error was 0.41 eV (46% of the mean size) in rev-vdW-DF2, 0.50 (55%) in r²SCAN+rVV10, 0.35 (39%) in optB88-vdW and 0.16 (18%) in RPBE. On average rev-vdW-DF2 put the 7 from the gas 0.56 eV (77%) too low, the 5 splittings on the surface 0.29 eV (31%) too low and the 3 recombinations 0.28 eV (22%) too high. In rev-vdW-DF2, 29 differences between them of over 0.2 eV (0.87 on average) were 58% off, and 86% had the right sign. So rev-vdW-DF2 missed our pass mark (0.2 eV and 25%, with differences under 50% off and 85% right in sign). RPBE met it. Trends between faces are barely tested. No measured case had a halogen, a precursor or a large ligand, or was on Mo or a silicide.", "In all 26 whole reactions that were checked against tabulated enthalpies (of metal halides, carbonyls and RuO₄), all four methods put the way from the gaseous precursor to the film too far uphill, by a mean 1.6 to 1.9 eV a molecule (47% to 57% of the mean size). Their spread doesn't show this error, and how it's shared among the steps is unknown.", "A random 162 steps were searched again on PET-MAD alone, about three times as hard and from another seed. In rev-vdW-DF2 its top was over 0.1 eV lower (about 14% of a typical barrier) in 24, and that much higher in 11. Only 10 of the lower ones were converged saddles that lead to the products, and those were at most 0.5 eV lower.", "As a test of the program alone, VASP made r²SCAN+rVV10 single points on the same structures for 1099 steps of smaller fragments without spin. Its barriers differed from our DFT code's by a mean 0.004 eV (0.6% of their mean size), and by at most 0.03."], "outcome": "The top is a saddle that was converged on DFT's forces, with a negative curvature along its mode. DFT relaxations from its two sides gave the structures before and after it. Those could stop at 0.05 eV/Å, so either may be a shelf and no true minimum.", "top_above_the_reactants_eV": {"rev-vdW-DF2": 0.27, "r²SCAN+rVV10": 0.35, "optB88-vdW": 0.21, "RPBE": 0.42, "range": "0.21 eV, 67% of their mean size (0.14 eV without RPBE)"}, "top_above_the_free_molecule_eV": {"rev-vdW-DF2": -4.16, "r²SCAN+rVV10": -4.48, "optB88-vdW": -4.27, "RPBE": -2.99, "range": "1.49 eV, 37% of their mean size (0.32 eV without RPBE)", "signs": "agree"}, "reaction_energy_eV": {"rev-vdW-DF2": -0.3, "r²SCAN+rVV10": -0.39, "optB88-vdW": -0.37, "RPBE": -0.16, "range": "0.23 eV, 75% of their mean size (0.09 eV without RPBE)", "signs": "agree"}, "rates": {"about": "By transition-state theory, at kT/h over the highest in free energy of the top and the two sides, with no tunnelling, diffusion or count of equivalent paths. Where two fragments meet, a constant is per site, and is to be multiplied by both coverages. The adsorbate's atoms vibrate harmonically on a rigid slab, with imaginary modes and those under 50 cm⁻¹ raised to that, which understates the entropy of what is loosely bound.", "°C": [200, 300, 400], "forward": {"rev-vdW-DF2_zero_point_change_to_the_top_eV": -0.01, "rev-vdW-DF2_prefactor_over_the_top_at_300_°C_per_s": "1.6e+12", "log10_rate_constant_per_s": {"rev-vdW-DF2": [9.5, 10.0, 10.3], "r²SCAN+rVV10": [8.6, 9.2, 9.7], "optB88-vdW": [10.0, 10.4, 10.7], "RPBE": [7.8, 8.6, 9.1], "range": [2.2, 1.8, 1.6], "range_without_RPBE": [1.4, 1.2, 1.0]}}, "backward": {"rev-vdW-DF2_zero_point_change_to_the_top_eV": -0.02, "rev-vdW-DF2_prefactor_over_the_top_at_300_°C_per_s": "5.6e+12", "log10_rate_constant_per_s": {"rev-vdW-DF2": [6.9, 8.0, 8.7], "r²SCAN+rVV10": [5.0, 6.4, 7.3], "optB88-vdW": [6.8, 7.8, 8.6], "RPBE": [6.7, 7.8, 8.5], "range": [1.9, 1.6, 1.4], "range_without_RPBE": [1.9, 1.6, 1.4]}}, "from_the_gas": {"about": "Of an ideal gas that is trapped at every collision, and then either leaves or takes this step, on 15 sites a nm².", "collisions_per_site_and_s_at_10_Pa": [6600.0, 6000.0, 5600.0], "log10_chance_per_collision": {"rev-vdW-DF2": [0.0, 0.0, 0.0], "r²SCAN+rVV10": [0.0, 0.0, 0.0], "optB88-vdW": [0.0, 0.0, 0.0], "RPBE": [0.0, 0.0, 0.0], "range": [0.0, 0.0, 0.0], "range_without_RPBE": [0.0, 0.0, 0.0]}}}, "in_rev-vdW-DF2": {"apart": {"Cu(Me-amd)*": "Cu to 4 Al and 1 Cu; N to 1 Al", "Cu*": "Cu to 4 Al and 2 Cu", "Me-amd*": "N to 1 Al (×2)"}, "along_the_path": {"before": {"eV_against_the_top_on_the_structures_mesh": -0.16, "parting_Cu1–N12_Å": 2.1, "bonded": "Cu to 4 Al and 1 Cu; N to 1 Al (×2)"}, "top": {"eV_against_the_top_on_the_structures_mesh": 0.0, "parting_Cu1–N12_Å": 2.89, "bonded": "Cu to 2 Al and 1 Cu; N to 1 Al (×2)"}, "after": {"eV_against_the_top_on_the_structures_mesh": -0.49, "parting_Cu1–N12_Å": 4.65, "bonded": "Cu to 4 Al and 2 Cu; N to 1 Al (×2)"}}, "at_the_top": {"bonds_to_the_slab_Å": {"Cu1–Al(s)": [2.34, 2.35], "Cu1–Cu(s)": [2.5], "N6–Al(s)": [1.96], "N12–Al(s)": [1.96]}, "own_bonds_Å": {"C2–N6": 1.47, "N6–C7": 1.34, "C7–C8": 1.51, "C7–N12": 1.34, "N12–C13": 1.47}, "bader_charge_e": -1.69, "bader_charges_e": {"Cu1": -0.72, "C2": 0.32, "N6": -1.36, "C7": 0.99, "C8": 0.01, "N12": -1.36, "C13": 0.32}, "work_function_eV": {"clean": 4.06, "with_it": 3.32}, "d_band_centre_of_the_bonded_atoms_when_clean_eV": -3.8, "largest_move_of_a_slab_atom_Å": 0.54, "wavenumbers_cm-1": "18 52 62 93 103 119 141 159 188 195 221 230 241 293 356 434 517 548 622 822 962 1000 1024 1074 1085 1108 1135 1143 1346 1369 1375 1406 1411 1433 1437 1441 1449 1465 1494 2904 2912 2944 2967 2972 2986 2989 3031 3069", "structure_Å": "Cu1 0.00 0.00 1.32; C2 -2.50 -3.07 3.07; H3 -2.62 -3.93 2.38; H4 -1.57 -3.25 3.63; H5 -3.35 -3.08 3.76; N6 -2.45 -1.84 2.27; C7 -2.57 -0.67 2.91; C8 -2.61 -0.64 4.42; H9 -3.65 -0.67 4.78; H10 -2.15 0.28 4.80; H11 -2.08 -1.50 4.85; N12 -2.70 0.48 2.23; C13 -2.90 1.72 2.99; H14 -3.20 2.51 2.29; H15 -3.70 1.62 3.74; H16 -1.98 2.06 3.49; Cu(s) -0.95 -0.37 -0.96; Al(s) 0.05 1.99 0.06; Al(s) 1.13 -1.67 0.14; Al(s) -2.03 -2.18 0.39; Al(s) -2.92 0.59 0.29"}}, "doubts": ["Some of these results are doubtful; see the notes after them."], "notes_on_the_results": {"doubts": ["Cu* moves distant atoms of the slab by up to 0.63 Å, so its energy may include a change of the face itself.", "On a rigid slab the saddle has no imaginary mode, so its lowest one is left out of the rates."]}, "run_times": ["a search for a fragment's poses with the learned potential PET-MAD (104 atoms): 930 s on 16 vCPUs (AMD EPYC).", "a search for a step's saddles with the learned potential PET-MAD, 2 runs (104 atoms): 848 to 1,974 s each on 16 vCPUs (AMD EPYC, Intel Xeon).", "rev-vdW-DF2 search for a saddle and its ends in our DFT code, with the learned potential PET-MAD choosing the steps, 3 runs (104 atoms): 432 to 1,017 s each on 32 vCPUs (AMD EPYC).", "rev-vdW-DF2 relaxation of a slab in our DFT code (88 atoms): 45 s on 16 vCPUs (AMD EPYC).", "rev-vdW-DF2 single point on a slab in our DFT code, with a search for lower electronic states, 3 runs (88 to 104 atoms): 29 to 403 s each on 16 vCPUs (AMD EPYC, Intel Xeon).", "r²SCAN+rVV10 single point on a slab in our DFT code, with a search for lower electronic states, 2 runs (88 to 104 atoms): 112 to 293 s each on 16 vCPUs (AMD EPYC, Intel Xeon).", "optB88-vdW single point on a slab in our DFT code, with a search for lower electronic states, 2 runs (88 to 104 atoms): 32 to 123 s each on 16 vCPUs (AMD EPYC, Intel Xeon).", "RPBE single point on a slab in our DFT code, with a search for lower electronic states, 2 runs (88 to 104 atoms): 34 to 83 s each on 16 vCPUs (AMD EPYC, Intel Xeon).", "searches for saddles and their ends with a learned potential, and not DFT (104 atoms): 27 s on one shared H100.", "rev-vdW-DF2 force constants of an adsorbate by finite differences in our DFT code, 3 runs (104 atoms): 835 to 3,400 s each on 16 vCPUs (AMD EPYC, Intel Xeon)."]}